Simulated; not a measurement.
{"material": "amorphous B₇₂C₂₁Si₇ at 2.439 g/cm³", "family": "covalent amorphous films", "design": {"base": "B", "second": "Si", "second_percent": 7, "third": "C", "third_percent": 21, "fourth": null, "fourth_percent": 0, "packing": 94}, "nominal_atomic_percent": {"B": 72.0, "C": 21.0, "Si": 7.0}, "method": "One cell of this glass, which learned potentials quenched from the melt and DFT then relaxed. One cell's values scatter about the glass's. Springs hindered gas molecules from forming while it was hot, and where there is Si they also hinder any O from bonding to C or H. The density is an input. So fast a quench leaves far more dangling bonds than a real film has, and the composition may really crystallise or unmix. VASP then calculated the cells in r²SCAN+rVV10 at one k-point, without spin. A cell counts as relaxed if no force is over 0.15 eV/Å. A learned potential proposes how the ions follow a strain or a field, and directions in which it slides are pinned. That can leave one cell's modulus a fifth too high. The moduli are Voigt's averages, an upper bound. Neighbours are counted within 0.4 Å of the sum of their covalent radii but not across four-membered rings, and their means are over the atoms other than hydrogen. The mean bond length averages each kind of bond's median, and leaves out bonds to hydrogen. The formation energy is from the elements' crystals and molecules, whose runs had their own cutoff and k-meshes, with no correction. The electrons' responses are plain r²SCAN's. The spectrum is of independent electrons on a finer mesh, with the empty bands raised by HSE06's shift. The index is at 633 nm, from ε∞ in a finite field, with that spectrum's dispersion. A defect's absorption can pull a cell's index below √ε∞.", "check_against_measurements": {"summary": "Against measurements on deposited films, at their measured densities, this method's mean error, and its root-mean-square error in a change, were: Young's modulus 15% high and 31% (9 cases, and 4 with no value); index 31% high and 76% (10 cases, and 7 with no value); dielectric constant κ 4% low and 23% (13 cases, and 1 with no value). Over amorphous materials of all sorts, they were 1% high and 2% for 50 bond lengths, and 1% high and 13% for 53 coordination numbers. The index did no better than predicting no change. No formation energy or thermal conductivity was compared.", "properties": {"Young's modulus": {"bar": "missed, with an error in a change of 31%, against a bar of 22% and 143% for predicting no change", "least_change_taken_as_resolved": "37%"}, "dielectric constant κ": {"bar": "missed, with an error in a change of 23%, against a bar of 15% and 40% for predicting no change", "least_change_taken_as_resolved": "27%"}, "mean bond length": {"bar": "missed, with an error in a change of 2.7% among films, against a bar of 2% and 22% for predicting no change", "least_change_taken_as_resolved": "4%"}, "mean coordination number": {"bar": "missed, with an error in a change of 13% (15% among films), against a bar of 10% and 69% for predicting no change", "least_change_taken_as_resolved": "17%"}}, "failed": {"refractive index": "an error in a change of 76%, against a bar of 3.5% and 18% for predicting no change"}}, "atoms_in_the_cell": {"B": 72, "C": 21, "Si": 7}, "density_g_per_cm3": 2.439, "youngs_modulus_gpa": 315.634, "mean_coordination": 5.0, "mean_bond_length_angstrom": 1.755, "formation_energy_ev_per_atom": 0.21, "pressure_gpa": 2.309, "bulk_modulus_gpa": 175.614, "shear_modulus_gpa": 131.465, "hse06_gap_between_levels_at_gamma_ev": 0.837, "failures": ["It gave no response to a field. Its ε∞ was very uneven or far too large, as a level in the gap can make it, and is left out."], "structure_from_the_learned_potential": {"cubic_cell_side_angstrom": 9.418, "positions_angstrom": {"B": [[4.644, 0.655, 9.388], [2.966, 5.521, 4.938], [0.852, 3.86, 1.964], [4.529, 4.071, 8.338], [6.194, 7.388, 6.633], [2.308, 2.469, 0.451], [7.081, 5.402, 5.517], [0.959, 1.13, 5.468], [2.537, 3.057, 6.732], [8.504, 7.948, 3.209], [3.268, 3.644, 1.559], [6.049, 0.754, 3.193], [4.286, 4.816, 0.692], [6.453, 1.79, 7.194], [7.968, 8.191, 8.213], [1.465, 9.124, 8.727], [8.41, 9.161, 4.452], [8.533, 3.755, 3.362], [7.627, 2.949, 7.019], [3.289, 2.17, 4.159], [1.988, 3.321, 3.914], [2.863, 0.981, 9.277], [4.84, 5.744, 2.128], [7.279, 3.607, 5.099], [8.667, 8.065, 0.368], [3.674, 0.297, 1.326], [8.659, 6.244, 9.186], [7.85, 8.602, 1.719], [2.988, 4.066, 9.355], [8.993, 8.898, 7.041], [5.756, 4.275, 0.015], [2.56, 5.771, 3.103], [2.185, 1.36, 6.616], [8.863, 4.431, 7.377], [5.032, 3.749, 1.816], [1.072, 6.357, 6.981], [6.917, 7.508, 2.732], [1.656, 1.618, 3.921], [0.836, 2.554, 6.575], [4.429, 7.216, 9.321], [5.064, 8.618, 8.516], [7.26, 7.837, 4.448], [6.79, 3.508, 1.258], [4.085, 0.491, 7.794], [7.317, 0.882, 1.998], [6.495, 6.097, 1.995], [5.507, 6.055, 0.519], [6.164, 8.861, 1.967], [0.45, 2.648, 4.779], [9.07, 0.067, 8.643], [4.943, 8.612, 0.832], [1.63, 6.383, 4.368], [7.333, 0.379, 7.678], [1.469, 3.922, 5.571], [6.02, 4.685, 2.959], [8.72, 0.196, 2.783], [1.74, 7.64, 0.242], [2.381, 7.92, 7.688], [8.564, 7.041, 6.868], [7.667, 1.228, 3.754], [7.172, 5.431, 0.438], [3.733, 1.942, 5.855], [5.685, 8.441, 3.624], [4.048, 6.89, 5.204], [3.366, 7.816, 1.328], [7.56, 4.808, 2.003], [3.191, 3.593, 5.204], [6.142, 0.326, 6.289], [3.114, 8.463, 4.63], [2.682, 0.736, 5.004], [2.12, 9.126, 1.045], [6.642, 0.068, 4.718]], "C": [[6.411, 8.504, 7.704], [0.044, 9.284, 5.641], [0.897, 2.534, 1.096], [0.412, 6.945, 0.713], [4.704, 6.927, 6.63], [3.136, 3.731, 7.959], [8.281, 2.655, 4.273], [7.391, 2.086, 0.918], [2.51, 0.314, 7.721], [3.705, 6.818, 2.623], [3.954, 7.445, 7.821], [9.291, 5.886, 7.763], [7.66, 4.363, 6.434], [9.09, 2.903, 7.663], [9.071, 4.774, 2.509], [1.518, 5.532, 5.712], [4.925, 1.287, 6.708], [6.15, 4.529, 4.537], [2.223, 4.277, 2.572], [4.233, 7.714, 3.837], [7.398, 6.888, 5.759]], "Si": [[6.073, 1.961, 9.096], [1.016, 0.913, 2.202], [1.409, 7.988, 5.688], [4.388, 1.768, 2.613], [8.996, 2.02, 9.32], [0.349, 6.507, 2.603], [4.724, 4.991, 5.795]]}}, "structure_relaxed_by_dft": {"cubic_cell_side_angstrom": 9.418, "positions_angstrom": {"B": [[4.668, 0.689, 9.389], [2.888, 5.535, 4.895], [0.803, 3.852, 1.957], [4.52, 4.104, 8.355], [6.213, 7.344, 6.617], [2.282, 2.487, 0.431], [7.1, 5.367, 5.534], [0.969, 1.149, 5.484], [2.546, 3.087, 6.729], [8.522, 7.924, 3.216], [3.235, 3.756, 1.58], [6.06, 0.739, 3.225], [4.312, 4.769, 0.723], [6.467, 1.767, 7.222], [7.983, 8.083, 8.186], [1.405, 9.113, 8.609], [8.444, 9.131, 4.477], [8.594, 3.716, 3.392], [7.648, 2.895, 7.011], [3.314, 2.211, 4.148], [2.002, 3.346, 3.906], [2.896, 1.022, 9.292], [4.797, 5.775, 2.119], [7.265, 3.58, 5.115], [8.608, 8.045, 0.362], [3.71, 0.352, 1.311], [8.547, 6.273, 9.161], [7.837, 8.582, 1.73], [3.033, 4.03, 9.34], [9.115, 8.816, 7.046], [5.77, 4.26, 9.414], [2.486, 5.825, 3.12], [2.189, 1.417, 6.634], [8.792, 4.357, 7.426], [4.987, 3.683, 1.843], [0.83, 6.228, 6.86], [6.917, 7.482, 2.742], [1.667, 1.634, 3.912], [0.84, 2.577, 6.565], [4.53, 7.253, 9.293], [5.166, 8.673, 8.526], [7.283, 7.825, 4.467], [6.798, 3.5, 1.25], [4.099, 0.522, 7.799], [7.332, 0.856, 2.031], [6.481, 6.083, 2.0], [5.499, 6.029, 0.502], [6.16, 8.861, 2.006], [0.459, 2.656, 4.791], [9.038, 0.039, 8.61], [4.989, 8.648, 0.837], [1.521, 6.415, 4.38], [7.334, 0.372, 7.687], [1.483, 3.913, 5.558], [6.017, 4.643, 2.946], [8.754, 0.184, 2.793], [1.483, 7.827, 0.333], [2.643, 8.2, 7.435], [8.61, 7.027, 6.84], [7.687, 1.196, 3.776], [7.156, 5.406, 0.454], [3.749, 1.989, 5.862], [5.74, 8.423, 3.665], [4.016, 6.894, 5.208], [3.434, 7.884, 1.358], [7.543, 4.786, 2.023], [3.213, 3.604, 5.204], [6.148, 0.35, 6.29], [3.275, 8.687, 4.54], [2.7, 0.819, 5.007], [2.185, 9.14, 1.115], [6.687, 0.063, 4.75]], "C": [[6.453, 8.485, 7.654], [0.114, 9.276, 5.643], [0.908, 2.531, 1.106], [0.36, 6.917, 0.722], [4.738, 6.845, 6.612], [3.152, 3.831, 7.906], [8.269, 2.64, 4.292], [7.428, 2.068, 0.945], [2.514, 0.399, 7.758], [3.672, 6.837, 2.611], [3.974, 7.431, 7.825], [9.269, 5.761, 7.84], [7.624, 4.331, 6.453], [9.091, 2.844, 7.677], [9.038, 4.759, 2.534], [1.39, 5.476, 5.644], [4.929, 1.3, 6.711], [6.136, 4.504, 4.535], [2.169, 4.31, 2.572], [4.235, 7.731, 3.862], [7.425, 6.843, 5.758]], "Si": [[6.111, 1.969, 9.132], [1.019, 0.912, 2.217], [1.422, 7.932, 5.766], [4.437, 1.794, 2.628], [9.001, 1.973, 9.333], [0.334, 6.468, 2.6], [4.701, 4.98, 5.753]]}}, "run_times": ["melt and quenches on learned NEPs in LAMMPS, and an anneal on PET-MAD-S 1.6, 6 runs (100 atoms): 6,566 to 6,778 s each on 4 vCPUs (AMD EPYC).", "r²SCAN+rVV10 relaxation in VASP, 6 runs (100 atoms): 410 to 983 s each on 16 vCPUs (AMD EPYC, Intel Xeon).", "r²SCAN response to a field in VASP, 3 runs (100 atoms): 868 to 1,357 s each on 16 vCPUs (AMD EPYC).", "r²SCAN+rVV10 force constants in VASP, with no result: 321 s on 16 vCPUs (AMD EPYC).", "r²SCAN+rVV10 elastic constants in VASP, 6 runs (100 atoms): 549 to 1,537 s each on 16 vCPUs (AMD EPYC, Intel Xeon).", "HSE06 levels in VASP, 4 runs (100 atoms): 47 to 64 s each on 16 vCPUs (AMD EPYC, Intel Xeon).", "r²SCAN optical spectrum in VASP, 4 runs (100 atoms): 139 to 337 s each on 16 vCPUs (AMD EPYC, Intel Xeon).", "r²SCAN+rVV10 force constants in VASP, 2 runs (100 atoms): 554 to 653 s each on 16 vCPUs (AMD EPYC).", "r²SCAN response to a field in VASP, with no result: 3,322 s on 16 vCPUs (AMD EPYC)."]}